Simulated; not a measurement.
{"formula": "BiS", "space_group": "P-3m1", "property": "relaxed structure and formation energy", "method": {"name": "r²SCAN+rVV10", "program": "dft", "known_error": "On layered crystals in our tests, it missed measured formation enthalpies by 0.08 eV per atom and volumes by 1.9% on average. Its competing phases and elements may have used any of our builds. Put on one zero, their energies agreed within 0.13 meV per atom in nine of ten, but about one magnetic run in fifty ended in another state."}, "notes": ["The hull is built from a list of measured and predicted phases of these elements, in the same method. Most of those were relaxed by a learned potential and then loosely by DFT, which in a few left the potential's cell as it was.", "Without spin–orbit coupling, which lowers free atoms of Tl, Pb, Bi and Po, the cohesive energy is too high.", "The states at the Fermi level are averaged over about 0.1 eV.", "A label such as Bi1 counts that element's sites, in the structure's order.", "The formation energy is relative to rhombohedral Bi and orthorhombic S₈."], "caution": "Some of these results are doubtful; see the notes after them.", "values": {"formation_energy_eV_per_atom": -0.338, "energy_above_hull_meV_per_atom": 40, "cohesive_energy_eV_per_atom": 3.15, "band_gap_eV": 0.0, "states_at_fermi_level_per_eV_per_atom": 0.09, "unenhanced_sommerfeld_coefficient_mJ_per_K2_per_mol_of_atoms": 0.2, "density_g_per_cm3": 7.25, "volume_Å3_per_atom": 27.61, "magnetic_order": "none", "formation_energy_with_spin_orbit_eV_per_atom": -0.252, "band_gap_with_spin_orbit_eV": 0.0, "states_at_fermi_level_with_spin_orbit_per_eV_per_atom": 0.07, "dimensions_of_bonding": 2, "is_polar": false, "nearest_neighbours_Å": {"Bi–S": 2.73, "Bi–Bi": 2.99}, "neighbours": {"Bi1": "6 S (3 at 2.73 and 3 at 3.00 Å) [BiS₆ octahedron, angles 86 to 97°]", "Bi2": "6 S (3 at 2.76 and 3 at 2.96 Å) [BiS₆ octahedron, angles 88 to 96°]", "Bi3": "3 Bi at 2.99 Å [trigonal pyramid]", "S1": "3 Bi at 2.76 Å", "S2": "3 Bi at 2.73 Å", "S3": "6 Bi (3 at 2.96 and 3 at 3.00 Å)"}, "lowest_mixture_of_other_formulas": [{"formula": "Bi2S3", "space_group": "Pnma", "share_of_atoms": 0.833, "formation_energy_eV_per_atom": -0.454, "structure_is_from": "the Materials Project"}, {"formula": "Bi", "share_of_atoms": 0.167}], "energy_above_that_mixture_meV_per_atom": 40}, "measured": ["Measured on BiS (phase not stated): density 7.7 g/cm³."], "structure": {"cell": {"a": 4.095, "c": 22.812}, "sites": [["Bi", "2c", 0, 0, 0.12], ["Bi", "2d", "1/3", "2/3", 0.2787], ["Bi", "2d", "1/3", "2/3", 0.5402], ["S", "2c", 0, 0, 0.3411], ["S", "2d", "1/3", "2/3", 0.0598], ["S", "2d", "1/3", "2/3", 0.7992]], "relaxed_in": "r²SCAN+rVV10", "before_relaxation": {"source": "a calculated one from the Alexandria database", "space_group": "P-3m1", "cell": {"a": 4.119, "c": 24.424}, "sites": [["Bi", "2c", 0, 0, 0.1311], ["Bi", "2d", "1/3", "2/3", 0.2807], ["Bi", "2d", "1/3", "2/3", 0.5388], ["S", "2c", 0, 0, 0.3396], ["S", "2d", "1/3", "2/3", 0.0743], ["S", "2d", "1/3", "2/3", 0.7926]]}}, "notes_on_the_results": {"notes": ["DFT reaches this structure both by itself and after a learned potential has taken the relaxation's first steps. No distortion of lower symmetry was looked for, except any that an order of spins or orbitals brings, so the crystal may be unstable against one.", "The values with spin–orbit coupling rest on a further run, with no atom moved. All the others leave it out. In our tests on four compounds of Pb, formation energies lay 0.12 eV per atom below measured enthalpies on average without the coupling, and 0.03 below with it. The coupling's change in the states at the Fermi level is only rough, above all near a band's edge, since its tetrahedra aren't corrected for the bands' curvature. The states vary steeply with energy near the Fermi level, so their average can be far from the density at that level itself.", "Through their 6 S, Bi1 and Bi2 each share edges with 9 Bi, and corners with 3 Bi (Bi–S–Bi 179°).", "The strongest bonds, judged by their lengths, form layers, and the shortest contact between those is Bi–S at 3.59 Å.", "Learned potentials relaxed some other structures of this formula and put them higher, and DFT didn't calculate them, so one may still be lower.", "No moments survive from a start with parallel spins.", "It has no gap, as the valence and conduction bands overlap, by at least 0.22 eV.", "With spin–orbit coupling any gap is at most 0.03 eV."]}, "run_times": {"relaxation_and_ground_state": ["The learned potential PET-MAD, first guess at the structure, which DFT may not use (12 atoms): 22 s on 4 vCPUs (AMD EPYC).", "r²SCAN+rVV10 single point, 2 runs (12 atoms): 2 s (144 k-points, light settings) and 3 s (36 k-points, spin-polarised) on one H100 GPU.", "r²SCAN+rVV10 single point (12 atoms, 36 k-points, spin-polarised): 6 s on 16 vCPUs (AMD EPYC).", "r²SCAN+rVV10 single point (12 atoms, 144 k-points, spin-polarised, light settings): 14 s on 4 vCPUs (Intel Xeon 6975P-C).", "r²SCAN+rVV10 relaxation, 3 runs (12 atoms): from 14 s (36 k-points, 7 steps) to 40 s (98 k-points, 9 steps) on 4 vCPUs (Intel Xeon), summing to 68 s.", "r²SCAN+rVV10 relaxation (12 atoms, 144 k-points, 7 steps): 12 s on 16 vCPUs (AMD EPYC).", "r²SCAN+rVV10 relaxation (12 atoms, 288 k-points, 2 steps): 3 s on one H100 GPU.", "r²SCAN+rVV10 single point with band energies, 4 runs (12 atoms, 200 k-points): from 5 s (bands at 34 k-points) to 19 s (bands at 332 k-points) on 16 vCPUs (AMD EPYC), summing to 42 s.", "r²SCAN+rVV10 single point with density of states (12 atoms, 98 k-points, 784-point k-mesh for the density of states): 8 s on 16 vCPUs (AMD EPYC).", "r²SCAN+rVV10+SOC single point with density of states (12 atoms, 98 k-points, 784-point k-mesh for the density of states): 99 s on 16 vCPUs (AMD EPYC).", "r²SCAN+rVV10+SOC single point with band energies (12 atoms, 98 k-points, bands at 10 k-points): 10 s on 16 vCPUs (AMD EPYC).", "Together these used 54 vCPU-minutes and 8 s of an H100."]}}